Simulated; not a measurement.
{"formula": "CsNiO2", "space_group": "C2/m", "property": "electric field gradients and quadrupole couplings", "method": {"name": "r²SCAN+U (U = 2.4 eV on Ni)", "program": "our DFT code", "known_error": "In our tests on 74 crystals, none a known magnet or with a U, 83 quadrupole couplings lay typically 10% from the measured ones, but small ones can be far off, and in four salts with nearly degenerate d orbitals Fe's Mössbauer splittings were mostly 1.6 to 3 times too large."}, "notes": ["The gradients are for atoms at rest. Vzz is the tensor's principal value of largest size. A coupling is the size of eQVzz/h, for the isotope's tabulated quadrupole moment Q (Stone, IAEA, INDC(NDS)-0833, 2021). A site's number counts its element's sites in the structure's order.", "The gradient at Ni is less sure than the known error says. In our repeats of gradients over 0.3 × 10²¹ V/m² that passed our other checks, our DFT code's and VASP's sizes differed by over a quarter at 17 of 48 sites of Ni and 12 of 44 of Ir, against 4% of all others.", "The gradients are those of the magnetic state, whose order, uneven filling of the orbitals or slight distortion can give a site a gradient or an asymmetry that the structure's symmetry forbids. Where it makes a site's atoms differ, the largest is given. An NQR line leaves out the hyperfine field of that order, which would split it.", "The remaining notes are on the crystal's structure and ground state.", "In our tests on oxides, the gap in r²SCAN with a U missed measured ones by 0.5 eV on average, and was about as often too wide as too narrow.", "r²SCAN+U can choose the wrong magnetic order, or give one to a crystal that really has none."], "caution": "The crystal's structure or ground state is in some doubt; see the notes after the results.", "values": {"sites": {"Cs": {"Vzz_1e21_V_per_m2": 7.37, "asymmetry": 0.29, "isotope": "133Cs", "quadrupole_coupling_size_MHz": 0.612, "highest_NQR_line_MHz": 0.13}, "Ni": {"Vzz_1e21_V_per_m2": -11.7, "asymmetry": 0.53, "isotope": "61Ni", "quadrupole_coupling_size_MHz": 45.8, "highest_NQR_line_MHz": 24.0}, "O1": {"Vzz_1e21_V_per_m2": -3.5, "asymmetry": 0.73, "Vzz_axis": "along b", "isotope": "17O", "quadrupole_coupling_size_MHz": 2.17, "highest_NQR_line_MHz": 0.599}, "O2": {"Vzz_1e21_V_per_m2": -3.54, "asymmetry": 0.67, "Vzz_axis": "along b", "isotope": "17O", "quadrupole_coupling_size_MHz": 2.19, "highest_NQR_line_MHz": 0.612}}}, "structure": {"cell": {"a": 12.254, "b": 5.292, "c": 5.409, "beta": 91.39}, "sites": [["Cs", "4i", 0.1853, 0, 0.2447], ["Ni", "4i", 0.4985, 0, 0.25], ["O", "4i", 0.4008, 0, 0.0009], ["O", "4i", 0.4011, 0, 0.5067]], "relaxed_in": "r²SCAN+U (U = 2.4 eV on Ni)", "starting_structure": "a calculated one from the Alexandria database"}, "ground_state": {"method": "r²SCAN+U", "program": "our DFT code", "energy_above_hull_meV_per_atom": 4, "magnetic_order": "ferromagnetic", "kind_of_order_is_decided_in_this_method": false}, "notes_on_the_results": {"notes": ["By Löwdin's projections, O1's p orbital along the axis of Vzz holds 1.73 electrons, and the two across it 1.62 each on average; O2's p orbital along the axis of Vzz holds 1.73 electrons, and the two across it 1.61 each on average. These counts move charge from anions to cations, so they compare only between sites with like neighbours, and to about 0.03 electron. In our tests an imbalance of under 0.2 electron followed the gradient poorly.", "The remaining notes are on the crystal's structure and ground state.", "The magnetic order is undecided, since the lowest states are too close to rank with confidence.", "The gap depends on the order: in r²SCAN+U and on the same k-points, another state, with opposed spins and no net moment, has a gap that is 0.07 eV wider.", "The electrons with a U may settle in several states, and this is the lowest that a search found in this cell."]}, "run_times": {"this_property": ["Our DFT code, r²SCAN+U single point with electric field gradients (8 atoms, 240 k-points, spin-polarised): 32 s on 16 vCPUs (Intel Xeon).", "Our DFT code, r²SCAN+U single point (8 atoms, 240 k-points, spin-polarised): 19 s on 16 vCPUs (Intel Xeon).", "Together these used 14 vCPU-minutes."]}}